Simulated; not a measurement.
{"formula": "CsCdInCl6", "space_group": "P312", "property": "relaxed structure and formation energy", "method": {"name": "r²SCAN+rVV10", "program": "dft"}, "notes": ["A learned potential took the relaxation's first steps, and DFT finished it. No distortion of lower symmetry was looked for, except any that an order of spins or orbitals brings, so the crystal may be unstable against one.", "The hull is built from a list of measured and predicted phases of these elements, in the same method. Most of those were relaxed by a learned potential and then loosely by DFT, which in a few left the potential's cell as it was.", "The formation energy is relative to bcc Cs, hcp Cd, fcc In and Cl₂ molecules.", "Our list of phases has no other structure of this formula, so none was compared.", "The gap of a halide in r²SCAN+rVV10 is typically 25 to 35% too narrow, by our tests."], "values": {"formation_energy_eV_per_atom": -1.669, "energy_above_hull_meV_per_atom": 31, "cohesive_energy_eV_per_atom": 3.07, "band_gap_eV": 4.3, "gap_is_direct": true, "least_direct_gap_eV": 4.3, "density_g_per_cm3": 3.2, "volume_Å3_per_atom": 33.04, "magnetic_order": "none", "dimensions_of_bonding": 3, "is_polar": false, "nearest_neighbours_Å": {"In–Cl": 2.53, "Cd–Cl": 2.63, "Cs–Cl": 3.43}, "neighbours": {"Cs": "6 Cl at 3.43 Å [CsCl₆ octahedron, angles 76 to 105°]", "Cd": "6 Cl at 2.63 Å [CdCl₆ octahedron, angles 82 to 96°]", "In": "6 Cl at 2.53 Å [InCl₆ octahedron, angles 85 to 96°]", "Cl": "1 In at 2.53 Å, 1 Cd at 2.63 Å (In–Cl–Cd 96°) and 1 Cs at 3.43 Å"}, "shortest_distances_of_other_pairs_Å": {"Cd–In": 3.85}, "lowest_mixture_of_other_formulas": [{"formula": "Cs3In2Cl9", "space_group": "R-3c", "share_of_atoms": 0.518, "formation_energy_eV_per_atom": -1.942, "structure_is_from": "the Materials Project"}, {"formula": "CdCl2", "space_group": "R-3m", "share_of_atoms": 0.333, "formation_energy_eV_per_atom": -1.429, "structure_is_from": "the Materials Project"}, {"formula": "InCl3", "space_group": "C2/m", "share_of_atoms": 0.148, "formation_energy_eV_per_atom": -1.461, "structure_is_by_analogy": true}], "energy_above_that_mixture_meV_per_atom": 31}, "structure": {"cell": {"a": 6.661, "c": 7.74}, "sites": [["Cs", "1a", 0, 0, 0], ["Cd", "1d", "1/3", "2/3", 0.5], ["In", "1f", "2/3", "1/3", 0.5], ["Cl", "6l", 0.373, 0.0111, 0.6903]], "relaxed_in": "r²SCAN+rVV10", "before_relaxation": {"source": "a calculated one from the Alexandria database", "space_group": "P312", "cell": {"a": 6.836, "c": 7.774}, "sites": [["Cs", "1a", 0, 0, 0], ["Cd", "1d", "1/3", "2/3", 0.5], ["In", "1f", "2/3", "1/3", 0.5], ["Cl", "6l", 0.3816, 0.0119, 0.6919]]}}, "notes_on_the_results": {"notes": ["Through its 6 Cl, Cd shares edges with 3 In. Through its 6 Cl, In shares edges with 3 Cd. That count leaves out Cs.", "No moments survive from a start with parallel spins.", "The band gap is direct, at Γ."], "on_the_method": {"known_error": "On compounds with a large volume per atom in our tests, it missed measured formation enthalpies by 0.06 eV per atom and volumes by 1.7% on average. Its competing phases and elements may have used any of our builds. Put on one zero, their energies agreed within 0.13 meV per atom in nine of ten, but about one magnetic run in fifty ended in another state."}}, "run_times": {"relaxation_and_ground_state": ["The learned potential PET-MAD, first guess at the structure, which DFT may not use (9 atoms): 10 s on 4 vCPUs (Intel Xeon).", "r²SCAN+rVV10 single point, 2 runs (9 atoms): 8 s (48 k-points, spin-polarised) and 21 s (150 k-points) on 4 vCPUs.", "r²SCAN+rVV10 relaxation (9 atoms, 48 k-points, 6 steps): 27 s on 4 vCPUs (Intel Xeon).", "r²SCAN+rVV10 single point with band energies, 2 runs (9 atoms, 48 k-points): 11 s (bands at 34 k-points) and 15 s (bands at 14 k-points) on 4 vCPUs.", "Together these used 6.1 vCPU-minutes."]}}